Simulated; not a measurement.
{"formula": "Ca2RhIrGe2", "space_group": "Ibam", "property": "electric field gradients and quadrupole couplings", "method": {"name": "r²SCAN", "program": "dft", "known_error": "These runs use's own PAW data, which differ from the ground state's."}, "notes": ["The gradients are for atoms at rest. Vzz is the tensor's principal value of largest size. A coupling is the size of eQVzz/h, for the isotope's tabulated quadrupole moment Q (Stone, IAEA, INDC(NDS)-0833, 2021).", "Spin–orbit coupling is left out, which can move the gradients at and beside Ir. In our tests it moved some heavy elements' by next to nothing, and Bi's in Bi₂Se₃ by over half."], "caution": "Some of these results are doubtful; see the notes after them.", "structure": {"cell": {"a": 5.923, "b": 13.826, "c": 5.921}, "sites": [["Ca", "8j", 0.2474, 0.1615, 0], ["Rh", "4a", 0, 0, 0.25], ["Ir", "4b", 0.5, 0, 0.25], ["Ge", "8j", 0.2479, 0.4, 0]], "relaxed_in": "r²SCAN", "starting_structure": "a calculated one from the Alexandria database"}, "values": {"sites": {"Ca": {"Vzz_1e21_V_per_m2": -1.03, "asymmetry": 0.03, "isotope": "43Ca", "quadrupole_coupling_size_MHz": 1.02, "highest_NQR_line_MHz": 0.218}, "Rh": {"Vzz_1e21_V_per_m2": -1.0, "asymmetry": 0.46}, "Ir": {"Vzz_1e21_V_per_m2": 5.82, "asymmetry": 0.39, "Vzz_axis": "along b", "isotope": "191Ir", "quadrupole_coupling_size_MHz": 115, "highest_NQR_line_MHz": 58.9}, "Ge": {"Vzz_1e21_V_per_m2": -2.26, "asymmetry": 0.1, "isotope": "73Ge", "quadrupole_coupling_size_MHz": 10.7, "highest_NQR_line_MHz": 1.79}}}, "ground_state": {"method": "r²SCAN", "program": "dft", "energy_above_hull_meV_per_atom": 31, "magnetic_order": "none"}, "notes_on_the_results": {"notes": ["By Löwdin's projections in the DFT code, Ir's d orbitals hold 8.08 electrons, and dxy + dx²−y² − (dxz + dyz)/2 − dz² is −0.15, with z along the axis of Vzz. These counts move charge from anions to cations, so they compare only between sites with like neighbours, and to about 0.03 electron. A positive imbalance makes Vzz more positive, but uneven p orbitals, which aren't counted, often outweigh it.", "The gradient at Ir is less sure than the known error says.", "At Ca, Rh and Ge, a coarser mesh of k-points may change the gradient by up to a quarter, or by 0.04 × 10²¹ V/m² where it is small."]}, "run_times": {"this_property": ["r²SCAN single point with electric field gradients (12 atoms, 864 k-points): 68 s on 4 vCPUs (Intel Xeon).", "r²SCAN single point with electric field gradients on a coarser k-mesh as a check (12 atoms, 432 k-points): 71 s on 4 vCPUs (Intel Xeon).", "r²SCAN single point (12 atoms, 432 k-points): 20 s on 16 vCPUs (AMD EPYC).", "Together these used 15 vCPU-minutes."]}}